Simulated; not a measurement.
{"formula": "KTaCl2F4", "space_group": "P4_2/mcm", "property": "effective masses", "method": {"name": "r²SCAN without spin–orbit coupling or phonons, as the bare bands' conductivity masses, averaged over each edge's carriers at 300 K", "program": "The DFT code and BoltzTraP2 26.3.1"}, "notes": ["A carrier's mass is the harmonic mean over directions.", "The distance to the next band is the least at one k-point, among the states within 0.1 eV of the edge.", "Spin–orbit coupling on its heavy atoms can change the masses markedly.", "Values are capped at 50 mₑ. A heavier mass is only rough, and the interpolation's noise can make it far too light.", "The remaining notes are on the crystal's structure and ground state.", "The gap of a halide in r²SCAN is typically 25 to 35% too narrow, by our tests.", "With spin–orbit coupling a gap in r²SCAN is usually too narrow, so it needn't be nearer the real one than the gap without."], "caution": "Some of these results are doubtful; see the notes after them.", "structure": {"cell": {"a": 5.742, "c": 10.461}, "sites": [["K", "2b", 0, 0, 0.25], ["Ta", "2c", 0.5, 0.5, 0], ["Cl", "4i", 0.2083, 0.2083, 0], ["F", "8o", 0.3341, 0.3341, 0.3718]], "relaxed_in": "r²SCAN", "starting_structure": "a calculated one, made by putting other elements into a structure from the Materials Project or the Crystallography Open Database and relaxing it with the learned potential PET-OMat"}, "values": {"electron_mass_mₑ": 13, "electron_masses_by_direction_mₑ": {"in the ab plane": 11, "along c": 27}, "electron_density_of_states_mass_mₑ": 15, "effective_density_of_conduction_states_at_300_K_per_cm3": 1.4e+21, "conduction_bottom_at": "X", "distance_to_the_next_conduction_band_eV": 0.0, "hole_mass_mₑ": 9.0, "hole_masses_by_direction_mₑ": {"in the ab plane": 6.0, "along c": "over 50"}, "hole_density_of_states_mass_mₑ": 19, "effective_density_of_valence_states_at_300_K_per_cm3": 2e+21, "valence_top_at": "M", "distance_to_the_next_valence_band_eV": 0.0}, "ground_state": {"method": "r²SCAN", "program": "dft", "energy_above_hull_meV_per_atom": 18, "magnetic_order": "none"}, "notes_on_the_results": {"notes": ["Holes, whose edge lies at M: 6.02 mₑ in the ab plane and over 900 along c, with a harmonic mean of 9.00. Their density-of-states mass, with all bands and valleys, is 18.7 mₑ. At the edge's own wavevector, the next band lies 0.01 eV lower. Among the states within 0.1 eV of the edge, that vertical distance falls to zero."], "on_the_method": {"known_error": "We have no test on bands as narrow as its electrons' and holes', whose masses depend strongly on the functional, and whose real carriers often hop as small polarons."}}, "run_times": {"this_property": ["r²SCAN single point with band energies, 2 runs (16 atoms, 36 k-points): 9 s (bands at 1 k-point) and 15 s (bands at 24 k-points) on 4 vCPUs (Intel Xeon).", "r²SCAN single point with band energies, 5 runs (16 atoms, 36 k-points): from 4 s (bands at 51 k-points) to 29 s (bands at 320 k-points) on 16 vCPUs, summing to 83 s.", "BoltzTraP2, band interpolation and Boltzmann transport (16 atoms, 12 bands, 361 irreducible k-points): 9 s on 4 vCPUs (AMD EPYC).", "Together these used 24 vCPU-minutes."]}}